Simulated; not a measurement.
{"material": "Fe(110) on LaAlO₃(10−14) (rhombohedral perovskite structure)", "family": "metal films on oxides and halides", "design": {"metal": "Fe(110)", "substrate": "LaAlO3(10-14)"}, "interface": "Fe(110) on LaAlO₃(10−14) (rhombohedral perovskite structure)", "metal_structure": "bcc", "model": "A clean film on a clean face, at 0 K. It is strained to a common cell with at least six of its atoms to a layer, and never to a smaller one or a multiple of that, even where the two lattices match, so it usually meets the face at many different sites. The work of adhesion is the work to part them, or twice the metal's surface energy if that is less. The contact angle follows from it by the Young–Dupré equation.", "method": "r²SCAN+rVV10 with PAW at 450 eV, in the DFT code. The learned potential PET-MAD searched for the face's reconstruction and the film's placing, and DFT relaxed the lowest that it found, with the ceramic's lower half held and the film's outer layers rigid. There is no dipole correction. Each material's crystal and surface energy, and an insulator's band edges, were calculated once beforehand, and aren't among this design's timed runs.", "check_against_measurements": {"summary": "The work of adhesion was compared with published wetting, mostly read at second hand (Harding 1970, Ogino 1973, Li 1992, Gladkikh 2015, and others). Nearly all is of liquid drops, whose works were divided by 0.78, the median ratio of the liquids' measured tensions to the calculated surface energies. On 46 pairs, changes were 0.73 J/m² off, against 0.84 for predicting none, but changes of substrate alone were no better than predicting none, and Fe, Co and Ni on silica came out about 1 J/m² too low. So the least change is supported only for a change of metal. A single contact angle, fitted to all pairs, does better, at 0.60. Pairs that reacted in the laboratory were left out, though some are allowed here, such as Ti on MgO. The angle was not scored, and the height and the barrier are unchecked. Three pairs that were found later, on Y₂O₃ and BaTiO₃, were missed by 0.4 to 0.6 J/m², and leave those figures nearly as they are. Only 16 of the listed crystals were compared, so the rest are unchecked, as are films of Sb, Bi and compounds.", "properties": {"work of adhesion": {"bar": "missed, with an error in a change of 0.73 J/m² where at most 0.45 was allowed, and 73% of signs right where 80% were needed", "least_change_taken_as_resolved": "0.8 J/m²"}}, "failed": {"a work of adhesion's change between two substrates": "an error in a change of 0.68 J/m², against a bar of 0.45 and 0.60 for predicting no change"}}, "warnings": ["PET-MAD has no spin and distorts iron films, so this placing is little better than random. A defect left in the film can lower the work by about 0.25 J/m².", "The pair was screened for reactions by a potential with no spin, which can miss this metal's."], "caution": "Some of these results are doubtful; see the notes after them.", "work_of_adhesion_J_per_m2": 1.77, "work_to_part_J_per_m2": 1.77, "work_to_part_before_sides_relax_J_per_m2": 2.27, "work_to_part_by_PET_MAD_J_per_m2": 1.43, "given_back_as_sides_relax_J_per_m2": {"film": 0.04, "ceramic": 0.45}, "contact_angle_degrees": 112, "metal_surface_energy_J_per_m2": 2.84, "ceramic_surface_energy_mean_of_both_faces_J_per_m2": 1.85, "first_layer_above_highest_ceramic_atom_angstrom": 1.56, "first_layer_to_nearest_ceramic_atom": {"Fe–O": {"least_angstrom": 2.01, "mean_angstrom": 2.35, "film_atoms": 14, "film_atoms_near_the_least": 8, "near_means_within_angstrom": 0.35}, "Fe–La": {"least_angstrom": 2.95, "mean_angstrom": 3.36, "film_atoms": 14, "film_atoms_near_the_least": 8, "near_means_within_angstrom": 0.35}, "Fe–Al": {"least_angstrom": 2.89, "mean_angstrom": 3.41, "film_atoms": 14, "film_atoms_near_the_least": 4, "near_means_within_angstrom": 0.35}}, "in_the_top_angstrom_of_a_cell_of_the_bare_face": "4 O and 2 La", "area_angstrom2": 81.0, "film_principal_strains": [0.0508, -0.0447], "angle_as_laid_between_film_shortest_in_plane_bond_and_face_shortest_repeat_degrees": 25.2, "k_mesh": [3, 3, 1], "electron_barrier_with_HSE06_edges_eV": 1.33, "ceramic_HSE06_gap_on_its_mesh_eV": 5.29, "barrier_range_over_the_middle_atoms_eV": 0.25, "barrier_definition": "The bulk's HSE06 conduction edge, lined up on the electrostatic potential at the slab's middle atoms, less the slab's r²SCAN+rVV10 Fermi level. The range is the span of those atoms' line-ups. That span is between single sites of a thin, relaxed slab, and isn't the mean's error. In 173 test designs the innermost atoms alone moved the mean by at most about 0.25 eV.", "bulk_HSE06_and_r2SCAN_edges_seconds_on_16_CPUs": 36, "crystals": ["LaAlO₃ is indexed in R-3c, with a = 5.353 Å, c = 13.077 Å, as DFT relaxed it. It started from the Crystallography Open Database's entry 1521190, which PET-MAD relaxed first."], "structure_relaxed_by_PET_MAD": {"cell_angstrom": [[-9.266, 0.0, 0.0], [-3.081, -8.739, 0.0], [0.0, 0.0, 28.405]], "elements": ["O", "O", "O", "O", "La", "La", "Al", "Al", "Al", "Al", "La", "La", "O", "O", "O", "O", "O", "O", "O", "O", "O", "O", "O", "O", "La", "La", "La", "La", "Al", "Al", "Al", "Al", "O", "O", "O", "O", "O", "O", "O", "O", "O", "O", "O", "O", "La", "La", "La", "La", "Al", "Al", "Al", "Al", "O", "O", "O", "O", "O", "O", "O", "O", "O", "O", "O", "O", "La", "La", "Al", "Al", "La", "La", "Al", "Al", "O", "O", "O", "O", "O", "O", "O", "O", "Fe", "Fe", "Fe", "Fe", "Fe", "Fe", "Fe", "Fe", "Fe", "Fe", "Fe", "Fe", "Fe", "Fe", "Fe", "Fe", "Fe", "Fe", "Fe", "Fe", "Fe", "Fe", "Fe", "Fe", "Fe", "Fe", "Fe", "Fe", "Fe", "Fe", "Fe", "Fe", "Fe", "Fe", "Fe", "Fe", "Fe", "Fe", "Fe", "Fe", "Fe", "Fe", "Fe", "Fe", "Fe", "Fe", "Fe", "Fe", "Fe", "Fe", "Fe", "Fe", "Fe", "Fe", "Fe", "Fe"], "positions_angstrom": [[-8.274, -7.912, 5.5], [-2.1, -3.542, 5.5], [-7.125, -2.988, 5.5], [-4.033, -7.357, 5.5], [-6.18, -1.087, 6.442], [-3.088, -5.456, 6.442], [-6.291, -4.184, 6.59], [-3.198, -8.553, 6.59], [-2.95, -2.358, 6.59], [-9.124, -6.727, 6.59], [-6.166, -7.653, 6.442], [-9.259, -3.283, 6.442], [-10.776, -7.679, 6.476], [-4.602, -3.309, 6.476], [-1.564, -1.055, 6.476], [-7.738, -5.425, 6.476], [-3.945, -1.035, 7.612], [-10.119, -5.405, 7.612], [-5.375, -5.561, 7.612], [-8.467, -1.192, 7.612], [-8.512, -7.495, 8.087], [-2.338, -3.126, 8.087], [-6.812, -3.35, 8.087], [-3.719, -7.72, 8.087], [-1.53, -1.082, 9.212], [-7.704, -5.452, 9.212], [-4.616, -3.268, 9.212], [-10.79, -7.638, 9.212], [-7.697, -8.734, 9.183], [-10.79, -4.365, 9.183], [-7.71, -2.17, 9.183], [-4.617, -6.54, 9.183], [-6.096, -7.725, 9.175], [-9.189, -3.355, 9.175], [-6.226, -0.996, 9.175], [-3.133, -5.365, 9.175], [-5.511, -5.448, 10.459], [-8.604, -1.079, 10.459], [-3.884, -1.201, 10.459], [-10.058, -5.57, 10.459], [-8.339, -7.633, 10.608], [-2.165, -3.263, 10.608], [-6.884, -3.141, 10.608], [-3.792, -7.511, 10.608], [-6.159, -1.077, 11.803], [-3.044, -5.437, 11.842], [-6.137, -7.63, 11.828], [-9.247, -3.25, 11.854], [-6.134, -4.35, 11.858], [-12.325, -8.733, 11.87], [-3.073, -2.17, 11.869], [-9.244, -6.538, 11.864], [-10.726, -7.713, 11.862], [-4.537, -3.357, 11.855], [-1.584, -0.999, 11.904], [-7.749, -5.359, 11.903], [-4.012, -1.06, 13.069], [-10.104, -5.421, 13.112], [-5.343, -5.542, 13.06], [-8.387, -1.181, 13.068], [-6.761, -3.291, 13.408], [-3.718, -7.72, 13.398], [-8.528, -7.545, 13.383], [-2.327, -3.146, 13.4], [-1.536, -1.07, 14.601], [-7.663, -5.431, 14.499], [-4.584, -0.014, 14.494], [-10.744, -4.399, 14.554], [-4.573, -3.244, 14.533], [-10.772, -7.647, 14.489], [-7.727, -2.13, 14.546], [-4.633, -6.487, 14.478], [-6.122, -7.658, 14.393], [-9.182, -3.339, 14.414], [-6.188, -1.022, 14.74], [-3.059, -5.444, 14.468], [-5.485, -5.322, 15.672], [-8.658, -0.932, 15.63], [-3.722, -1.126, 15.653], [-9.802, -5.738, 15.772], [-9.114, -7.084, 17.153], [-11.667, -8.456, 17.194], [-11.748, -10.822, 17.218], [-12.099, -13.37, 17.256], [-13.748, -7.244, 17.377], [-13.974, -9.687, 17.509], [-14.257, -12.11, 17.251], [-14.324, -14.538, 17.193], [-16.26, -8.482, 17.182], [-16.331, -10.852, 17.26], [-16.798, -13.456, 17.247], [-9.35, -9.638, 17.134], [-18.932, -12.159, 17.261], [-18.923, -14.601, 17.271], [-7.681, -7.077, 18.991], [-10.071, -8.321, 18.972], [-10.279, -10.801, 19.013], [-10.556, -13.326, 19.033], [-12.2, -7.028, 19.013], [-12.398, -9.52, 19.095], [-12.715, -12.016, 19.03], [-12.977, -14.559, 19.059], [-14.849, -8.31, 19.096], [-15.037, -10.879, 19.121], [-15.202, -13.33, 19.006], [-17.185, -9.568, 19.018], [-17.34, -12.062, 19.027], [-17.562, -14.555, 19.108], [-9.221, -7.05, 20.886], [-11.647, -8.298, 20.886], [-11.865, -10.795, 20.886], [-12.084, -13.292, 20.886], [-13.854, -7.05, 20.886], [-14.073, -9.547, 20.886], [-14.291, -12.044, 20.886], [-14.51, -14.541, 20.886], [-16.28, -8.298, 20.886], [-16.499, -10.795, 20.886], [-16.717, -13.292, 20.886], [-9.44, -9.547, 20.886], [-18.924, -12.044, 20.886], [-19.143, -14.541, 20.886], [-8.008, -6.426, 22.905], [-10.434, -7.674, 22.905], [-10.652, -10.171, 22.905], [-10.871, -12.668, 22.905], [-12.641, -6.426, 22.905], [-12.86, -8.923, 22.905], [-13.078, -11.42, 22.905], [-13.297, -13.916, 22.905], [-15.067, -7.674, 22.905], [-15.286, -10.171, 22.905], [-15.504, -12.668, 22.905], [-17.493, -8.923, 22.905], [-17.712, -11.42, 22.905], [-17.93, -13.916, 22.905]]}, "structure_relaxed_by_DFT": {"cell_angstrom": [[-9.266, 0.0, 0.0], [-3.081, -8.739, 0.0], [0.0, 0.0, 28.405]], "elements": ["O", "O", "O", "O", "La", "La", "Al", "Al", "Al", "Al", "La", "La", "O", "O", "O", "O", "O", "O", "O", "O", "O", "O", "O", "O", "La", "La", "La", "La", "Al", "Al", "Al", "Al", "O", "O", "O", "O", "O", "O", "O", "O", "O", "O", "O", "O", "La", "La", "La", "La", "Al", "Al", "Al", "Al", "O", "O", "O", "O", "O", "O", "O", "O", "O", "O", "O", "O", "La", "La", "Al", "Al", "La", "La", "Al", "Al", "O", "O", "O", "O", "O", "O", "O", "O", "Fe", "Fe", "Fe", "Fe", "Fe", "Fe", "Fe", "Fe", "Fe", "Fe", "Fe", "Fe", "Fe", "Fe", "Fe", "Fe", "Fe", "Fe", "Fe", "Fe", "Fe", "Fe", "Fe", "Fe", "Fe", "Fe", "Fe", "Fe", "Fe", "Fe", "Fe", "Fe", "Fe", "Fe", "Fe", "Fe", "Fe", "Fe", "Fe", "Fe", "Fe", "Fe", "Fe", "Fe", "Fe", "Fe", "Fe", "Fe", "Fe", "Fe", "Fe", "Fe", "Fe", "Fe", "Fe", "Fe"], "positions_angstrom": [[-8.274, -7.912, 5.5], [-2.1, -3.542, 5.5], [-7.125, -2.988, 5.5], [-4.033, -7.357, 5.5], [-6.18, -1.087, 6.442], [-3.088, -5.456, 6.442], [-6.291, -4.184, 6.59], [-3.198, -8.553, 6.59], [-2.95, -2.358, 6.59], [-9.124, -6.727, 6.59], [-6.166, -7.653, 6.442], [-9.259, -3.283, 6.442], [-10.776, -7.679, 6.476], [-4.602, -3.309, 6.476], [-1.564, -1.055, 6.476], [-7.738, -5.425, 6.476], [-3.945, -1.035, 7.612], [-10.119, -5.405, 7.612], [-5.375, -5.561, 7.612], [-8.467, -1.192, 7.612], [-8.512, -7.495, 8.087], [-2.338, -3.126, 8.087], [-6.812, -3.35, 8.087], [-3.719, -7.72, 8.087], [-1.53, -1.082, 9.212], [-7.704, -5.452, 9.212], [-4.616, -3.268, 9.212], [-10.79, -7.638, 9.212], [-7.697, -8.734, 9.183], [-10.79, -4.365, 9.183], [-7.71, -2.17, 9.183], [-4.617, -6.54, 9.183], [-6.096, -7.725, 9.175], [-9.189, -3.355, 9.175], [-6.226, -0.996, 9.175], [-3.133, -5.365, 9.175], [-5.511, -5.448, 10.459], [-8.604, -1.079, 10.459], [-3.884, -1.201, 10.459], [-10.058, -5.57, 10.459], [-8.339, -7.633, 10.608], [-2.165, -3.263, 10.608], [-6.884, -3.141, 10.608], [-3.792, -7.511, 10.608], [-6.156, -1.075, 11.84], [-3.061, -5.445, 11.845], [-6.146, -7.63, 11.852], [-9.241, -3.254, 11.855], [-6.151, -4.35, 11.867], [-12.326, -8.724, 11.871], [-3.064, -2.167, 11.874], [-9.236, -6.539, 11.861], [-10.715, -7.724, 11.848], [-4.538, -3.356, 11.852], [-1.588, -0.982, 11.878], [-7.759, -5.35, 11.863], [-3.971, -1.044, 13.063], [-10.113, -5.412, 13.064], [-5.372, -5.536, 13.079], [-8.437, -1.187, 13.057], [-6.798, -3.314, 13.388], [-3.706, -7.689, 13.388], [-8.495, -7.508, 13.373], [-2.318, -3.118, 13.41], [-1.513, -1.044, 14.601], [-7.686, -5.443, 14.546], [-4.57, -0.035, 14.484], [-10.729, -4.432, 14.477], [-4.596, -3.243, 14.526], [-10.753, -7.643, 14.521], [-7.739, -2.108, 14.497], [-4.644, -6.46, 14.48], [-6.104, -7.671, 14.403], [-9.201, -3.322, 14.428], [-6.184, -1.021, 14.53], [-3.093, -5.38, 14.438], [-5.455, -5.402, 15.794], [-8.576, -0.955, 15.678], [-3.768, -1.144, 15.721], [-9.949, -5.589, 15.752], [-9.098, -7.211, 17.311], [-11.623, -8.458, 17.35], [-11.852, -10.995, 17.267], [-11.989, -13.45, 17.37], [-13.76, -7.254, 17.381], [-14.034, -9.706, 17.549], [-14.245, -12.176, 17.429], [-14.435, -14.719, 17.308], [-16.2, -8.434, 17.259], [-16.428, -10.987, 17.373], [-16.615, -13.449, 17.356], [-9.386, -9.711, 17.19], [-18.888, -12.202, 17.362], [-19.057, -14.707, 17.405], [-7.949, -6.601, 19.386], [-10.357, -7.838, 19.366], [-10.571, -10.336, 19.333], [-10.799, -12.841, 19.391], [-12.557, -6.594, 19.376], [-12.769, -9.076, 19.425], [-12.992, -11.578, 19.393], [-13.229, -14.084, 19.386], [-15.021, -7.853, 19.38], [-15.249, -10.353, 19.431], [-15.441, -12.842, 19.4], [-17.45, -9.101, 19.332], [-17.654, -11.6, 19.386], [-17.852, -14.093, 19.404], [-9.152, -7.226, 21.433], [-11.578, -8.475, 21.433], [-11.797, -10.972, 21.433], [-12.015, -13.468, 21.433], [-13.786, -7.226, 21.433], [-14.004, -9.723, 21.433], [-14.223, -12.22, 21.433], [-14.441, -14.717, 21.433], [-16.212, -8.475, 21.433], [-16.43, -10.972, 21.433], [-16.648, -13.468, 21.433], [-9.371, -9.723, 21.433], [-18.856, -12.22, 21.433], [-19.074, -14.717, 21.433], [-7.94, -6.602, 23.451], [-10.365, -7.851, 23.451], [-10.584, -10.347, 23.451], [-10.802, -12.844, 23.451], [-12.573, -6.602, 23.451], [-12.791, -9.099, 23.451], [-13.01, -11.596, 23.451], [-13.228, -14.093, 23.451], [-14.999, -7.851, 23.451], [-15.217, -10.347, 23.451], [-15.436, -12.844, 23.451], [-17.424, -9.099, 23.451], [-17.643, -11.596, 23.451], [-17.862, -14.093, 23.451]]}, "notes_on_the_results": {"warnings": ["The ceramic's top, from which the height is taken, is at its highest O, and 0.23 Å above the bare face's. Of the atoms in its outer 1 Å, 4 of 8 O have risen by 0.11 to 0.23 Å, 3 of 8 O have sunk by 0.15 to 0.18 Å and 1 of 4 La has sunk by 0.10 Å. The rest have kept their heights within 0.1 Å."]}, "run_times": ["search of a film's placings with PET-MAD (136 atoms): 133 s on 16 vCPUs (Intel Xeon).", "r²SCAN+rVV10 relaxation of a slab (136 atoms): 1,273 s on 60 vCPUs (Intel Xeon).", "r²SCAN+rVV10 relaxation of a slab, 5 runs (56 to 80 atoms): 60 to 583 s each on 16 vCPUs (AMD EPYC, Intel Xeon).", "r²SCAN+rVV10 levels of a slab (136 atoms): 141 s on 60 vCPUs (AMD EPYC)."]}